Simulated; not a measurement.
{"formula": "La2AuAl2", "space_group": "C2/m", "property": "Bader charges", "method": {"name": "r²SCAN, with Bader's analysis of the density", "program": "our DFT code", "known_error": "In our tests on over 100 crystals, our DFT code's and VASP's mean charges of an element differed by 0.01 e in the median, and by about 0.3 e at most, in perchlorates, where our DFT code's match a calculation with all the electrons."}, "notes": ["Sites are numbered by element in the order of the structure's list, and are given only where an element's atoms differ by 0.05 e or more.", "A Bader charge is not an oxidation state: in a salt it's usually smaller, and in an alloy it also counts how the atoms share the space.", "Our own script averages the atoms' charges, and gives any maximum of the density on a bond between two like atoms of a non-metal or metalloid to those atoms.", "Electrons between the atoms, as in an electride, count as an atom's unless the density has a maximum there.", "The values leave out spin–orbit coupling."], "values": {"mean_charges_e": {"La": 1.28, "Au": -2.25, "Al": -0.16}, "charges_of_unlike_sites_e": {"La1": 1.19, "La2": 1.37, "Al1": 0.43, "Al2": -0.75}, "mean_basin_volumes_Å3": {"La": 25.4, "Au": 32.9, "Al": 22.4}}, "structure": {"cell": {"a": 11.041, "b": 4.71, "c": 11.217, "beta": 118.29}, "sites": [["La", "4i", 0.0793, 0, 0.3883], ["La", "4i", 0.3167, 0, 0.8258], ["Au", "4i", 0.3805, 0, 0.1503], ["Al", "4i", 0.0913, 0, 0.9482], ["Al", "4i", 0.3774, 0, 0.3875]], "relaxed_in": "r²SCAN", "starting_structure": "a calculated one from the Alexandria database"}, "ground_state": {"method": "r²SCAN", "program": "our DFT code", "energy_above_hull_meV_per_atom": 55, "magnetic_order": "none"}, "run_times": {"this_property": ["Our DFT code, r²SCAN single point with Bader charges (10 atoms, 450 k-points): 18 s on 16 vCPUs (AMD EPYC)."]}}